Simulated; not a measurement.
{"formula": "La2Zn3Ge6", "space_group": "Cmcm", "property": "plasma frequency and Fermi velocity", "method": {"name": "r²SCAN", "program": "The DFT code and BoltzTraP2 26.3.1", "known_error": "In our tests on 28 metals, its plasma frequencies missed the measured ones by 13% in the median and were mostly too high, most of all in the magnets Fe and FeSn, at 1.7 and 2.6 times the measured."}, "notes": ["BoltzTraP2 interpolated the bands from 4032 irreducible k-points. The sums over the Fermi surface are at 300 K, without spin–orbit coupling. The plasma frequency is Drude's, unscreened. All electrons are taken to have one mean free path λ, which isn't calculated. Correlations that make electrons heavier are left out."], "structure": {"cell": {"a": 6.005, "b": 24.912, "c": 6}, "sites": [["La", "4c", 0, 0.1057, 0.25], ["La", "4c", 0, 0.3943, 0.25], ["Zn", "4c", 0, 0.6615, 0.25], ["Zn", "8e", 0.2405, 0, 0], ["Ge", "4c", 0, 0.5583, 0.25], ["Ge", "4c", 0, 0.9361, 0.25], ["Ge", "16h", 0.2126, 0.202, 0.5376]], "relaxed_in": "r²SCAN", "starting_structure": "a measured one from the Crystallography Open Database"}, "values": {"plasma_frequency_eV": 2.39, "rms_fermi_velocity_1e5_m_per_s": 4.2, "resistivity_times_mean_free_path_1e-16_ohm_m2": 42.8, "lowest_plasma_frequency_eV": 1.35, "highest_plasma_frequency_eV": 2.84, "resistivity_times_mean_free_path_along_best_axis_1e-16_ohm_m2": 33.0, "resistivity_times_mean_free_path_along_worst_axis_1e-16_ohm_m2": 102}, "ground_state": {"method": "r²SCAN", "program": "dft", "energy_above_hull_meV_per_atom": 0, "magnetic_order": "none"}, "notes_on_the_results": {"notes": ["The plasma frequency is 2.84 eV along c, 2.70 along a and 1.35 along b, with a root mean square of 2.39.", "The resistivity times λ is 33.0 × 10⁻¹⁶ Ω m² along c, 33.4 along a and 102 along b, with a harmonic mean of 42.8."]}, "run_times": {"this_property": ["r²SCAN single point with band energies, 13 runs (22 atoms, 100 k-points): from 14 s (bands at 42 k-points) to 4.8 min (bands at 1,344 k-points) on 16 vCPUs, summing to 22 min.", "BoltzTraP2, band interpolation and Boltzmann transport, 5 runs (22 atoms, 6 bands): from 4 s (42 irreducible k-points) to 16 s (1,454 irreducible k-points) on 4 vCPUs (AMD EPYC), summing to 36 s.", "BoltzTraP2, band interpolation and Boltzmann transport (22 atoms, 6 bands, 4,032 irreducible k-points): 49 s on 32 vCPUs (Intel Xeon).", "Together these used 6.5 vCPU-hours."]}}